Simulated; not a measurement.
{"formula": "Na2B4O7", "space_group": "P-1", "property": "relaxed structure and ground state", "method": {"name": "optB86b-vdW", "program": "VASP 6.6.1", "in_general": "The crystal is relaxed with density functional theory in VASP, a plane-wave PAW code, using optB86b-vdW, a nonlocal van der Waals functional, with spin. DFT starts from a learned potential's guess (PET-MAD or PET-OMat) where that lies near the starting structure, and from the starting structure too where the guess goes far. A few collinear magnetic orders are tried wherever a moment survives, and the relaxation keeps the starting symmetry unless such an order lowers it. All this is at 0 K, for perfectly ordered crystals, without zero-point energy, spin–orbit coupling or a Hubbard U. VASP gives the energies, forces and stresses, and our own optimiser moves the atoms and the cell, with the stress corrected for the finite cutoff."}, "structure": {"cell": {"a": 6.533, "b": 8.588, "c": 10.483, "alpha": 93.41, "beta": 94.89, "gamma": 90.61}, "sites": [["Na", "2i", 0.0284, 0.0363, 0.2655], ["Na", "2i", 0.0577, 0.5777, 0.6451], ["Na", "2i", 0.3228, 0.1598, 0.481], ["Na", "2i", 0.3895, 0.3746, 0.8845], ["B", "2i", 0.1104, 0.3235, 0.0763], ["B", "2i", 0.1556, 0.7359, 0.094], ["B", "2i", 0.1753, 0.7793, 0.4786], ["B", "2i", 0.2495, 0.7418, 0.8705], ["B", "2i", 0.3476, 0.5527, 0.3717], ["B", "2i", 0.386, 0.8118, 0.3024], ["B", "2i", 0.4302, 0.3209, 0.2294], ["B", "2i", 0.4487, 0.9516, 0.7843], ["O", "2i", 0.0292, 0.8225, 0.5509], ["O", "2i", 0.0249, 0.71, 0.837], ["O", "2i", 0.0497, 0.3089, 0.9442], ["O", "2i", 0.1907, 0.7973, 0.2169], ["O", "2i", 0.1977, 0.6118, 0.4486], ["O", "2i", 0.284, 0.9076, 0.8472], ["O", "2i", 0.303, 0.7192, 0.0097], ["O", "2i", 0.308, 0.3692, 0.1107], ["O", "2i", 0.3199, 0.8764, 0.4275], ["O", "2i", 0.3517, 0.3954, 0.3482], ["O", "2i", 0.3576, 0.638, 0.7857], ["O", "2i", 0.3977, 0.1503, 0.2453], ["O", "2i", 0.4492, 0.1016, 0.745], ["O", "2i", 0.4734, 0.6539, 0.318]], "relaxed_in": "optB86b-vdW", "starting_structure": "a measured one from the Crystallography Open Database", "before_relaxation": {"space_group": "P-1", "cell": {"a": 6.549, "b": 8.626, "c": 10.491, "alpha": 93.25, "beta": 94.87, "gamma": 90.84}, "sites": [["Na", "2i", 0.0229, 0.0362, 0.2725], ["Na", "2i", 0.0608, 0.5781, 0.6437], ["Na", "2i", 0.3247, 0.1606, 0.4823], ["Na", "2i", 0.3898, 0.367, 0.8875], ["B", "2i", 0.1079, 0.3192, 0.0778], ["B", "2i", 0.1555, 0.7444, 0.0909], ["B", "2i", 0.1715, 0.7778, 0.4741], ["B", "2i", 0.2507, 0.7399, 0.8685], ["B", "2i", 0.3445, 0.556, 0.3666], ["B", "2i", 0.3817, 0.8155, 0.2994], ["B", "2i", 0.4291, 0.3227, 0.2288], ["B", "2i", 0.4489, 0.9466, 0.7797], ["O", "2i", 0.0253, 0.8189, 0.5449], ["O", "2i", 0.0281, 0.7053, 0.8351], ["O", "2i", 0.049, 0.2966, 0.9473], ["O", "2i", 0.1913, 0.8067, 0.2124], ["O", "2i", 0.1965, 0.6127, 0.4443], ["O", "2i", 0.284, 0.9026, 0.8408], ["O", "2i", 0.3016, 0.7226, 0.008], ["O", "2i", 0.3049, 0.3636, 0.1101], ["O", "2i", 0.3144, 0.8756, 0.4243], ["O", "2i", 0.3513, 0.4007, 0.345], ["O", "2i", 0.3607, 0.6348, 0.7879], ["O", "2i", 0.4005, 0.1544, 0.2497], ["O", "2i", 0.4516, 0.096, 0.7425], ["O", "2i", 0.4653, 0.6584, 0.3116]]}}, "values": {"volume_Å3_per_atom": 11.25, "density_g_per_cm3": 2.28, "formation_energy_eV_per_atom": -2.462, "band_gap_eV": 4.6, "least_direct_gap_eV": 4.65, "magnetic_order": "none"}, "measured": ["Measured at 298 K: a = 6.549 Å, b = 8.626 Å, c = 10.491 Å, α = 93.25°, β = 94.87° and γ = 90.84° (Nishiyasu and Kyono, Journal of Mineralogical and Petrological Sciences, 2023; COD 1570775). The relaxed volume is 0.8% smaller. In the measured cell, the relaxed fractional coordinates put every atom within 0.12 Å of its measured place."], "notes_on_the_results": {"notes": ["Relaxed Na₂B₄O₇: space group P-1, 52 atoms in the primitive cell, 11.25 Å³ per atom, 2.28 g/cm³", "Neighbours: Na1 has 6 O at 2.27 to 2.86 Å [1 more O at 3.32 Å]. Na2 has 6 O at 2.28 to 2.69 Å. Na3 and Na4 have 7 O at 2.30 to 2.94 Å [more O from 3.24 Å]. B1, B2, B3, B5 and B8 have 3 O at 1.31 to 1.47 Å. B4, B6 and B7 have 4 O at 1.44 to 1.50 Å. O1 has 1 B at 1.31 Å and 3 Na (1 at 2.27, 1 at 2.30 and 1 at 2.38 Å). O2, O5, O10 and O11 have 2 B at 1.36 to 1.50 Å (117 to 124° apart) and 2 Na at 2.28 to 2.69 Å. O3, O4, O6 and O7 have 2 B at 1.36 to 1.50 Å (118 to 130° apart) and 1 Na at 2.34 to 2.43 Å. O8 and O14 have 2 B at 1.36 to 1.50 Å (114 to 124° apart) and 2 Na (1 at 2.37 to 2.48 and 1 at 2.80 to 2.94 Å). O9 has 2 B at 1.41 and 1.49 Å (113° apart) and 3 Na (1 at 2.46, 1 at 2.48 and 1 at 2.86 Å). O12 and O13 have 2 B at 1.38 to 1.50 Å (119 to 129° apart) and 2 Na at 2.56 to 2.89 Å. The shortest Na–B distance is 2.68 Å and Na–Na 2.98 Å.", "Formation energy: −2.462 eV per atom, from bcc Na (space group Im-3m), α-rhombohedral B (space group R-3m) and O₂ molecules.", "Magnetism: no moments survive from a start with parallel spins.", "Band gap (optB86b-vdW): 4.60 eV, indirect, from the zone-boundary point k = (0, 0.5, −0.5) to Γ. The least direct gap is 4.65 eV, at Γ. Here k is in the reciprocal axes of the conventional cell."]}, "run_times": {"this_calculation": ["The learned potential PET-MAD, first guess at the structure, which DFT may not use (52 atoms): 20 s on 4 vCPUs (Intel Xeon).", "VASP, optB86b-vdW single point, 2 runs (52 atoms): 3.4 min (12 k-points, spin-polarised, light settings) and 9.5 min (40 k-points) on 32 vCPUs (Intel Xeon).", "The learned potential PET-OMat, finite-difference Hessian to precondition DFT's relaxation (52 atoms): 40 s on 4 vCPUs (AMD EPYC).", "VASP, optB86b-vdW relaxation (52 atoms, 12 k-points, 4 steps): 12 min on 32 vCPUs (Intel Xeon).", "VASP, optB86b-vdW single point with band energies (52 atoms, 18 k-points, bands at 109 k-points): 13 min on 32 vCPUs (AMD EPYC).", "Together these used 20 vCPU-hours."]}}